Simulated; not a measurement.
{"formula": "CeIrH4", "space_group": "C2/c", "property": "refractive index and optical absorption", "method": {"name": "r²SCAN by independent particles, moved to HSE06's gap, without excitons, local fields, phonons or spin–orbit coupling", "program": "dft", "known_error": "We have no test on magnets, and in our tests on 54 other crystals with direct gaps over 1.2 eV, it missed the refractive index measured below the gap by 3% on average."}, "notes": ["Spin–orbit coupling, which is left out, splits a partly filled f shell, and may change the gap and this spectrum markedly.", "The onsets share the error of HSE06's gap. We have no test on such magnets, and in our tests on 44 magnetic insulators of 3d metals HSE06 missed the measured gap by 0.7 eV on average.", "The remaining notes are on the crystal's structure and ground state.", "r²SCAN leaves the 4f electron of trivalent Ce at the Fermi level, which can make an insulator a metal. A partly filled 4f shell has several states in r²SCAN, and a calculation can end in one that is up to 0.1 eV per atom above the lowest.", "Beside the open 4f shell of trivalent Ce, Eu or Yb, the gap in r²SCAN usually opens at the 4f levels, and was 4 to 8 times too narrow in our tests on five oxides.", "r²SCAN can choose the wrong magnetic order, or give one to a crystal that really has none."], "caution": "Some of these results are doubtful; see the notes after them.", "structure": {"cell": {"a": 7.967, "b": 4.589, "c": 7.364, "beta": 106.53}, "sites": [["Ce", "4e", 0, 0.2099, 0.25], ["Ir", "4c", 0.25, 0.25, 0], ["H", "8f", 0.035, 0.2973, 0.915], ["H", "8f", 0.2069, 0.0608, 0.5951]], "relaxed_in": "r²SCAN", "starting_structure": "a calculated one from the Alexandria database"}, "values": {"refractive_index_at_long_wavelengths": 2.7, "electronic_permittivity": 7.29, "refractive_index_at_589_nm": 2.89, "refractive_index_at_589_nm_by_polarisation": {"at 32° from a": 2.78, "nearly perpendicular to the ac plane": 2.81, "at 16° from c": 3.08}, "birefringence_at_long_wavelengths": 0.227, "birefringence_at_589_nm": 0.305, "abbe_number": null, "onset_of_direct_absorption_at_1_per_μm_eV": 2.3, "onset_above_band_gap_eV": 0.18, "onset_of_direct_absorption_at_10_per_μm_eV": 3.89, "direct_absorption_at_589_nm_per_μm": 0, "efficiency_of_an_ideal_solar_cell_0.5_μm_thick_by_direct_absorption_percent": 13.9}, "ground_state": {"method": "r²SCAN", "program": "dft", "energy_above_hull_meV_per_atom": 9, "magnetic_order": "antiferromagnetic", "kind_of_order_is_decided_in_this_method": false}, "notes_on_the_results": {"notes": ["Every transition is moved up by 1.92 eV, which makes the least direct gap 2.23 eV, as in HSE06. The band gap in HSE06 is 2.12 eV, and without phonons nothing is absorbed between the two.", "The transition across r²SCAN's least direct gap is forbidden or nearly so: its Kane energy 2|p|²/m is under 0.01 eV. The first transition at that point whose mean Kane energy is 1 eV or more lies 1.48 eV higher.", "Some polarisation reaches 1 per μm at 2.26 eV, and at 2.47 eV all of them do, a spread of 0.21 eV. The first polarisation lies at 36° from c and the last at 3° from a, 72° apart.", "Up to 9 eV, the mean ε₂, smoothed by 0.1 eV, has peaks of 0.99 at 2.7 eV and 11 at 4.8 eV.", "The mean index rises by 0.2011 from 656 to 486 nm, for an Abbe number of 9.4, which doesn't count, since the crystal absorbs at or near those wavelengths.", "Sunlight (AM1.5G) offers 12.0 mA/cm² above the band gap of 2.12 eV, of which a film 500 nm thick on a mirror, with no reflection at its front, absorbs 8.3 by direct transitions. With only the radiative loss of a perfect absorber with that gap, a film's efficiency would be 13.9%. That is as uncertain as the absorption near the edge.", "The shift exceeds the gap that it corrects, so the strength of the absorption near the edge is uncertain. Where that absorption is strong, the index is uncertain too, even at long wavelengths. In a magnet one shift for all transitions is crude, and those within an ion's own shell, which colour many such crystals, are missing. If p, d or f levels of Ir form a band edge, spin–orbit coupling mixes them, which can brighten a weak or forbidden transition, though not one that parity forbids, and can shrink the spread between polarisations. r²SCAN misplaces the f levels of Ce, so the transitions from or to them are unreliable.", "The remaining notes are on the crystal's structure and ground state.", "The magnetic order is undecided, since the states that were compared may fill their orbitals differently."]}, "run_times": {"this_property": ["HSE06 single point with band energies (24 atoms, 40 k-points, bands at 8 k-points, spin-polarised): 29 min on 16 vCPUs (Intel Xeon).", "r²SCAN single point with independent-particle optics, 2 runs (24 atoms, 160 k-points, spin-polarised): 5.8 min (1 k-point for the optics, 96 empty bands) and 19 min (130 empty bands, k·p interpolation between the k-points) on 32 vCPUs (Intel Xeon).", "r²SCAN single point with independent-particle optics, with its SCF unconverged (24 atoms, 160 k-points, 1 k-point for the optics, 96 empty bands, spin-polarised): 6.4 min on 16 vCPUs (Intel Xeon).", "Together these used 22 vCPU-hours."]}}